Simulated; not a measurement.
{"material": "amorphous Ge₃₀As₂₅Se₄₅", "nominal_atomic_percent": {"As": 25.0, "Ge": 30.0, "Se": 45.0}, "how_its_cells_were_made": "A learned potential (a NEP) cooled 6 melts of about 100 atoms (starting temperature 1200 K) at 0.7 K/ps, under 0.3 GPa, and another, PET-MAD, annealed them. VASP, in r²SCAN+rVV10 without spin, then relaxed each glass's atoms and volume at 0 K. The melts were cooled under a load, which was chosen to bring six trial glasses near their measured densities. So fast a quench leaves more disorder than a real glass has, and the composition may really crystallise or unmix.", "cell": "Number 6 of 6. One cell's values scatter about the glass's.", "atoms_in_the_cell": {"As": 26, "Ge": 31, "Se": 46}, "structure": {"method": "A learned potential's quench, last relaxed in r²SCAN+rVV10 by our DFT code.", "cubic_cell_side_angstrom": 14.111, "positions_angstrom": {"As": [[2.14, 3.64, 8.63], [0.19, 11.32, 6.2], [3.05, 6.07, 12.14], [2.26, 8.72, 0.78], [4.8, 12.08, 5.08], [2.14, 12.75, 11.47], [1.05, 0.51, 10.31], [4.34, 13.18, 10.47], [4.82, 4.7, 11.18], [1.61, 13.91, 7.99], [12.95, 13.66, 10.93], [3.06, 2.94, 10.83], [3.26, 1.61, 7.62], [5.21, 13.18, 7.25], [11.35, 12.82, 7.5], [9.0, 6.62, 4.9], [12.33, 13.96, 2.05], [3.34, 12.15, 8.47], [2.46, 6.7, 2.15], [4.65, 1.43, 9.67], [7.11, 11.38, 4.79], [9.49, 4.21, 4.21], [8.62, 10.91, 13.24], [8.54, 13.46, 4.58], [3.18, 2.89, 0.22], [11.06, 0.11, 9.47]], "Ge": [[8.9, 13.16, 7.04], [2.32, 5.17, 0.2], [11.81, 10.41, 0.58], [1.37, 7.75, 6.63], [12.14, 9.07, 7.28], [6.27, 9.43, 10.33], [8.53, 11.73, 1.43], [10.98, 6.73, 2.0], [5.97, 5.81, 7.57], [8.2, 2.86, 8.27], [10.2, 6.61, 8.26], [4.86, 6.94, 2.53], [13.7, 7.52, 10.08], [4.02, 8.0, 13.24], [12.45, 0.23, 5.75], [11.87, 2.21, 8.57], [1.69, 13.5, 1.16], [7.01, 11.58, 7.98], [11.14, 9.3, 11.21], [2.19, 1.67, 2.21], [4.62, 11.96, 0.89], [10.93, 3.57, 1.0], [10.48, 14.06, 0.38], [0.1, 7.77, 14.08], [5.67, 3.19, 12.88], [12.54, 1.75, 11.95], [3.46, 5.6, 7.77], [6.5, 6.63, 5.28], [5.05, 0.13, 3.92], [12.99, 2.16, 1.46], [7.87, 6.26, 9.2]], "Se": [[10.36, 2.0, 13.09], [6.4, 3.56, 6.87], [12.83, 8.32, 1.95], [4.36, 9.85, 11.73], [2.39, 5.85, 5.61], [13.21, 6.95, 6.88], [7.53, 11.46, 10.32], [8.77, 3.43, 2.02], [7.28, 7.49, 11.21], [0.13, 2.25, 13.5], [8.29, 14.08, 1.23], [11.13, 1.22, 4.06], [14.08, 5.43, 13.82], [7.04, 1.18, 4.76], [0.19, 13.18, 4.62], [10.75, 5.68, 13.98], [10.5, 11.2, 2.58], [9.94, 8.93, 13.61], [11.67, 5.04, 3.56], [11.2, 6.9, 10.6], [13.82, 12.73, 0.2], [7.91, 0.56, 8.7], [8.98, 7.74, 2.8], [3.16, 13.81, 13.38], [8.18, 4.1, 10.28], [9.86, 9.0, 7.75], [5.98, 9.35, 7.96], [1.8, 9.7, 5.29], [10.24, 3.15, 7.1], [3.3, 1.72, 4.3], [10.49, 12.39, 12.72], [5.19, 8.43, 4.39], [13.46, 9.89, 9.08], [0.39, 3.07, 3.01], [6.67, 10.71, 2.47], [2.61, 7.69, 8.68], [13.6, 9.16, 12.22], [12.28, 10.38, 5.31], [12.62, 3.55, 10.39], [13.55, 2.04, 6.92], [6.58, 1.26, 12.36], [5.73, 5.03, 3.67], [2.67, 11.83, 2.49], [5.96, 7.66, 0.51], [5.25, 0.14, 1.58], [5.27, 3.73, 1.05]]}}, "density": {"method": "The volume that VASP's r²SCAN+rVV10 gave after the learned potential's quench.", "known_error": "It was about 4% under the measured density in 32 chalcogenide glasses and films.", "g_per_cm3": 4.63}, "thermal_conductivity": {"method": "Calculated by the harmonic theory of Allen and Feldman, in r²SCAN+rVV10 without spin, by our plane-wave PAW DFT code. That relaxed the cell's atoms again at its volume, to 0.003 eV/Å, and found its force constants by perturbation theory, at 300 eV and Γ. They were interpolated to 4×4×4 wavevectors, with the long-ranged forces of the Born charges. A mode's diffusivity sums its couplings to the others by the heat flux, and we gave that sum's delta function a Gaussian's standard deviation of 0.43 meV, which is four spacings of the lower half of the modes. The modes have Bose–Einstein statistics, and the structure is frozen at every temperature. Anharmonicity, the long free paths of sound waves, any electrons' heat and a film's interfaces are left out.", "known_error": "It usually reads low, and it failed its check on changes. For about 35 chalcogenide glasses and films at room temperature, it gave a median of about 0.75 of the measured value, and 0.6 to 1.15 for eight in ten. Most bulk selenides read about 0.7, as did Ge₂Sb₂Te₅, the best-measured film, while one laboratory's films and two Te-rich glasses mostly read high. It followed the changes among bulk Ge–Ga–Se glasses, but among like tellurides it did worse than assuming none. Other temperatures are unchecked, and many such glasses soften or crystallise below 600 K.", "at_300_k_w_per_m_k": 0.178, "along_x_y_and_z_at_300_k_w_per_m_k": [0.186, 0.167, 0.179], "by_temperature_w_per_m_k": {"100 K": 0.157, "150 K": 0.168, "200 K": 0.173, "250 K": 0.176, "300 K": 0.178, "400 K": 0.179, "500 K": 0.18, "600 K": 0.18}}, "dielectric_response": {"method": "Perturbation theory in r²SCAN+rVV10 by our DFT code, on one shifted k-point, with the ions' part from the harmonic modes at Γ. One soft mode can dominate that part in a cell.", "known_error": "These weren't checked against measurements, and defect levels in a quenched cell's gap can inflate them. In 99 chalcogenide cells the electronic constant was a median 6% above that of a method in VASP, and the static one 9%. In this cell, the program warned that the k-points may be too few for this response.", "electronic_dielectric_constant": 9.49, "static_dielectric_constant": 14.9, "mean_born_charges_e": {"As": 0.2, "Ge": 2.13, "Se": -1.55}}, "run_times": ["r²SCAN+rVV10 relaxation, perturbation theory with a field and Allen–Feldman sums in our DFT code (103 atoms): 1,045 s on 16 vCPUs (AMD EPYC)."]}